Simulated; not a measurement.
{"material": "amorphous Zr₆₀La₄₀ oxide", "family": "amorphous high-κ oxides", "design": {"base": "Zr", "second": "La", "second_percent": 40, "third": null, "third_percent": 0, "fourth": null, "fourth_percent": 0, "nitrogen": 0}, "nominal_atomic_percent": {"La": 14.29, "O": 64.29, "Zr": 21.43}, "method": "One cell of this glass, which learned potentials quenched from the melt and DFT then relaxed. One cell's values scatter about the glass's. Springs kept the hot anions from pairing. So fast a quench leaves more disorder than a real glass has, and the composition may really crystallise or unmix. VASP then calculated the cells in r²SCAN+rVV10 at one k-point, without spin. A cell counts as relaxed if no force is over 0.15 eV/Å. A learned potential proposes how the ions follow a strain or a field, and directions in which it slides are pinned. That can leave one cell's modulus a fifth too high. The moduli are Voigt's averages, an upper bound. Neighbours are counted within 1.32 times the cation's usual distance to its three nearest anions, and their means are over the cations. The mean bond length averages each kind of bond's median. The formation energy is from the elements' crystals and molecules, whose runs had their own cutoff and k-meshes, with no correction. The electrons' responses are plain r²SCAN's. The spectrum is of independent electrons on a finer mesh, with the empty bands raised by HSE06's shift. Tauc's line is fitted where α is 30,000 to 200,000 per cm, and no gap is given where it ends well below the cells' lowest transitions. The index is at 633 nm, from ε∞ in a finite field, with that spectrum's dispersion.", "check_against_measurements": {"summary": "Against measurements on dense films and bulk glasses of oxides and oxynitrides, this method's mean error, and its root-mean-square error in a change, were: density 1% low and 5% (45 cases); Young's modulus 18% low and 21% (29 cases); index 1% high and 3% (34 cases); dielectric constant κ 3% low and 37% (76 cases); Tauc gap 13% low and 23% (31 cases, and 1 with no value). Over amorphous materials of all sorts, they were 1% high and 2% for 50 bond lengths, and 1% high and 13% for 53 coordination numbers. No formation energy or thermal conductivity was compared.", "properties": {"density": {"bar": "met", "least_change_taken_as_resolved": "12%"}, "Young's modulus": {"bar": "missed, with an error in a change of 21% (23% among films), against a bar of 11% and 64% for predicting no change", "least_change_taken_as_resolved": "26%"}, "refractive index": {"bar": "missed, with an error in a change of 4.1% among films, against a bar of 3.5% and 19% for predicting no change", "least_change_taken_as_resolved": "7%"}, "dielectric constant κ": {"bar": "missed, with an error in a change of 37% (45% among films), against a bar of 15% and 90% for predicting no change", "least_change_taken_as_resolved": "57%"}, "Tauc gap": {"bar": "missed, with an error in a change of 23%, against a bar of 9% and 39% for predicting no change", "least_change_taken_as_resolved": "26%"}, "mean bond length": {"bar": "missed, with an error in a change of 2.7% among films, against a bar of 2% and 22% for predicting no change", "least_change_taken_as_resolved": "4%"}, "mean coordination number": {"bar": "missed, with an error in a change of 13% (15% among films), against a bar of 10% and 69% for predicting no change", "least_change_taken_as_resolved": "17%"}}}, "known_limit": "In the comparison with measurements, five of nine films with much La or Zr had a calculated κ of 1.6 to 1.8 times the measured one, though two of LaLuO₃ had a third too little. So a rise in κ that comes from adding either may not be real.", "atoms_in_the_cell": {"La": 14, "O": 63, "Zr": 21}, "density_g_per_cm3": 5.792, "youngs_modulus_gpa": 113.306, "mean_coordination": 6.543, "mean_bond_length_angstrom": 2.283, "formation_energy_ev_per_atom": -3.704, "static_dielectric_constant": 24.887, "refractive_index": 2.124, "tauc_gap_ev": 5.21, "bulk_modulus_gpa": 101.715, "shear_modulus_gpa": 43.104, "electronic_dielectric_constant": 4.365, "hse06_gap_between_levels_at_gamma_ev": 4.979, "failures": [], "structure_from_the_learned_potential": {"cubic_cell_side_angstrom": 11.197, "positions_angstrom": {"La": [[2.861, 0.977, 6.592], [2.879, 4.969, 7.161], [0.739, 2.508, 9.55], [0.9, 6.334, 3.953], [4.285, 4.776, 3.831], [9.536, 5.275, 1.698], [7.526, 5.152, 4.771], [6.321, 5.6, 0.036], [3.858, 2.86, 0.546], [3.995, 0.358, 3.145], [10.424, 6.078, 8.967], [4.047, 8.247, 1.961], [6.522, 5.544, 7.876], [6.11, 9.46, 8.052]], "O": [[0.567, 10.195, 2.014], [1.635, 10.061, 6.23], [9.504, 6.287, 4.124], [2.756, 6.16, 2.254], [0.636, 4.442, 2.417], [7.911, 3.682, 0.796], [7.377, 10.866, 6.489], [8.096, 4.844, 9.587], [5.202, 4.29, 9.504], [0.257, 10.414, 10.34], [9.981, 8.03, 10.255], [0.536, 4.181, 7.75], [2.01, 0.273, 8.747], [1.828, 8.646, 8.348], [9.634, 2.785, 8.557], [4.202, 1.116, 10.236], [11.107, 1.722, 2.559], [3.961, 7.162, 7.992], [9.42, 9.794, 1.021], [4.021, 10.559, 0.987], [5.5, 4.108, 1.754], [0.156, 7.016, 1.576], [10.911, 0.739, 7.471], [8.706, 4.856, 6.717], [6.206, 3.288, 4.202], [4.624, 1.271, 5.097], [10.059, 1.892, 10.88], [9.955, 9.411, 7.145], [6.731, 1.756, 10.055], [4.78, 9.055, 6.038], [3.213, 2.725, 2.725], [7.971, 6.949, 0.925], [1.629, 1.218, 0.328], [10.18, 11.158, 4.581], [6.992, 7.541, 9.452], [7.259, 10.271, 9.851], [10.929, 2.97, 4.914], [5.061, 5.193, 6.054], [5.684, 6.953, 3.609], [8.169, 9.107, 4.065], [5.868, 1.167, 1.507], [2.239, 4.171, 4.917], [2.169, 8.874, 0.146], [8.769, 0.951, 1.954], [5.748, 9.916, 3.407], [5.168, 0.653, 7.533], [4.34, 9.644, 9.718], [1.868, 0.895, 4.314], [8.733, 1.976, 5.887], [10.813, 4.83, 10.978], [6.688, 9.594, 1.033], [3.275, 2.811, 7.955], [10.753, 6.759, 6.719], [2.758, 9.387, 3.666], [2.235, 3.987, 10.781], [6.45, 2.996, 7.242], [4.367, 6.964, 0.005], [1.515, 6.596, 10.094], [7.482, 7.445, 6.111], [2.509, 6.83, 5.568], [11.174, 8.483, 4.475], [8.642, 3.599, 3.28], [7.384, 0.966, 3.9]], "Zr": [[8.065, 8.585, 10.888], [6.274, 8.467, 4.718], [3.212, 7.776, 9.788], [1.361, 2.855, 3.569], [8.396, 2.907, 10.143], [1.447, 5.486, 0.623], [5.766, 11.109, 11.015], [9.599, 7.79, 5.586], [9.491, 1.824, 3.84], [7.681, 10.429, 2.637], [0.082, 8.719, 0.531], [0.95, 10.194, 4.051], [10.614, 0.512, 0.995], [10.073, 3.446, 6.751], [9.368, 0.001, 6.392], [2.566, 10.861, 10.672], [2.918, 8.43, 6.528], [6.923, 2.685, 2.363], [6.44, 1.486, 5.857], [0.469, 10.144, 8.246], [5.18, 2.353, 8.688]]}}, "structure_relaxed_by_dft": {"cubic_cell_side_angstrom": 11.175, "positions_angstrom": {"La": [[2.861, 0.974, 6.578], [2.836, 4.989, 7.213], [0.734, 2.487, 9.499], [0.908, 6.33, 3.948], [4.261, 4.741, 3.875], [9.534, 5.262, 1.69], [7.527, 5.166, 4.731], [6.311, 5.56, 0.04], [3.84, 2.822, 0.578], [3.988, 0.346, 3.167], [10.346, 6.046, 8.948], [4.047, 8.231, 1.959], [6.491, 5.553, 7.841], [6.11, 9.41, 8.018]], "O": [[0.569, 10.17, 2.014], [1.602, 10.041, 6.225], [9.502, 6.274, 4.115], [2.755, 6.132, 2.244], [0.634, 4.423, 2.399], [7.893, 3.67, 0.794], [7.351, 10.838, 6.459], [8.065, 4.83, 9.567], [5.146, 4.314, 9.46], [0.274, 10.396, 10.331], [9.985, 8.041, 10.199], [0.528, 4.19, 7.734], [2.019, 0.259, 8.734], [1.875, 8.636, 8.322], [9.594, 2.797, 8.521], [4.173, 1.121, 10.215], [11.09, 1.694, 2.571], [4.049, 7.216, 7.953], [9.384, 9.783, 1.023], [3.982, 10.549, 1.007], [5.494, 4.081, 1.767], [0.166, 6.993, 1.537], [10.905, 0.743, 7.51], [8.681, 4.896, 6.706], [6.218, 3.285, 4.218], [4.613, 1.318, 5.081], [10.03, 1.885, 10.85], [9.93, 9.398, 7.141], [6.689, 1.761, 10.043], [4.767, 9.107, 5.995], [3.2, 2.705, 2.753], [7.972, 6.921, 0.884], [1.617, 1.214, 0.343], [10.15, 11.127, 4.613], [7.003, 7.526, 9.399], [7.265, 10.265, 9.801], [10.894, 2.961, 4.913], [4.992, 5.138, 6.089], [5.68, 6.912, 3.635], [8.154, 9.072, 4.025], [5.866, 1.135, 1.503], [2.206, 4.155, 4.941], [2.164, 8.823, 0.136], [8.742, 0.97, 1.946], [5.733, 9.879, 3.363], [5.149, 0.67, 7.519], [4.38, 9.64, 9.729], [1.853, 0.887, 4.322], [8.704, 1.985, 5.889], [10.806, 4.82, 10.932], [6.663, 9.55, 0.992], [3.23, 2.804, 7.939], [10.744, 6.759, 6.706], [2.737, 9.338, 3.692], [2.226, 3.936, 10.774], [6.457, 2.997, 7.258], [4.397, 6.968, 0.012], [1.615, 6.501, 9.99], [7.451, 7.463, 6.127], [2.522, 6.81, 5.555], [11.144, 8.461, 4.46], [8.634, 3.591, 3.272], [7.375, 0.962, 3.896]], "Zr": [[8.053, 8.572, 10.832], [6.266, 8.465, 4.704], [3.245, 7.76, 9.756], [1.346, 2.849, 3.577], [8.374, 2.887, 10.115], [1.467, 5.471, 0.6], [5.736, 11.067, 10.964], [9.578, 7.8, 5.585], [9.463, 1.803, 3.842], [7.665, 10.399, 2.594], [0.073, 8.722, 0.542], [0.931, 10.181, 4.052], [10.593, 0.522, 0.991], [10.045, 3.475, 6.724], [9.34, 0.033, 6.428], [2.542, 10.84, 10.66], [2.93, 8.434, 6.485], [6.916, 2.661, 2.365], [6.429, 1.499, 5.861], [0.476, 10.101, 8.225], [5.15, 2.366, 8.673]]}}, "run_times": ["melt and quench on the learned potential PET-MAD-S 1.6, 6 runs (98 atoms): 3,520 to 15,128 s each on 4 vCPUs (AMD EPYC, Intel Xeon).", "r²SCAN+rVV10 relaxation in VASP, 6 runs (98 atoms): 391 to 1,159 s each on 16 vCPUs (AMD EPYC, Intel Xeon).", "r²SCAN response to a field in VASP, 4 runs (98 atoms): 1,867 to 3,916 s each on 16 vCPUs (AMD EPYC, Intel Xeon).", "r²SCAN+rVV10 force constants in VASP, 4 runs (98 atoms): 800 to 982 s each on 16 vCPUs (AMD EPYC, Intel Xeon).", "r²SCAN+rVV10 elastic constants in VASP, 6 runs (98 atoms): 1,398 to 2,228 s each on 16 vCPUs (AMD EPYC).", "HSE06 levels in VASP, 4 runs (98 atoms): 412 to 696 s each on 16 vCPUs (AMD EPYC, Intel Xeon).", "r²SCAN optical spectrum in VASP, 4 runs (98 atoms): 985 to 1,517 s each on 16 vCPUs (AMD EPYC, Intel Xeon).", "r²SCAN response to a field in VASP (again, by damped steps, as the Born charges had missed their sum rule) (98 atoms): 6,436 s on 16 vCPUs (AMD EPYC)."]}